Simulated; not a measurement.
{"formula": "LaPtP", "space_group": "P6_3/mmc", "property": "Bader charges", "method": {"name": "r²SCAN, with Bader's analysis of the density", "program": "our DFT code", "known_error": "In our tests on over 100 crystals, our DFT code's and VASP's mean charges of an element differed by 0.01 e in the median, and by about 0.3 e at most, in perchlorates, where our DFT code's match a calculation with all the electrons."}, "notes": ["A Bader charge is not an oxidation state: in a salt it's usually smaller, and in an alloy it also counts how the atoms share the space.", "Our own script averages the atoms' charges, and gives any maximum of the density on a bond between two like atoms of a non-metal or metalloid to those atoms.", "Electrons between the atoms, as in an electride, count as an atom's unless the density has a maximum there.", "The values leave out spin–orbit coupling."], "values": {"mean_charges_e": {"La": 1.7, "Pt": -0.95, "P": -0.75}, "mean_basin_volumes_Å3": {"La": 20.4, "Pt": 23.4, "P": 19.9}}, "structure": {"cell": {"a": 4.222, "c": 8.251}, "sites": [["La", "2a", 0, 0, 0], ["Pt", "2c", "1/3", "2/3", 0.25], ["P", "2d", "1/3", "2/3", 0.75]], "relaxed_in": "r²SCAN", "starting_structure": "a calculated one from the Materials Project"}, "ground_state": {"method": "r²SCAN", "program": "our DFT code", "energy_above_hull_meV_per_atom": 0, "magnetic_order": "none"}, "run_times": {"this_property": ["Our DFT code, r²SCAN single point with Bader charges (6 atoms, 864 k-points): 14 s on 4 vCPUs (AMD EPYC)."]}}